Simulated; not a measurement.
{"formula": "RhSbAs", "space_group": "P2_1/c", "property": "point defect", "of": {"defect": "interstitial H"}, "method": {"name": "DD-RSH-CAM supercell at one k-point, with the atoms held where r²SCAN left them after a search in PBEsol, and corrected for its size", "program": "VASP 6.6.1, with our DFT code for the band gap and the permittivities, and pydefect 0.10.1 for the correction", "known_error": "Hydrogen's levels were 0.13 eV from measured ones on average in eight semiconductors."}, "notes": ["Charges from +1 to −1 were calculated, in a supercell of 72 atoms whose images lie 11.7 Å apart. There, at one mean-value k-point, away from Γ, VASP relaxed 14 defect structures with PBEsol, and then, with r²SCAN, the best at each charge that the defect held. A relaxation stops, often at its first step in the second functional, once it is predicted to gain under 4 meV more in the first or 8 meV in the second, and that gain is counted. One that runs out of steps may have up to 50 meV left. The size correction (after Kumagai and Oba) uses a static permittivity of 29 to 31 by axis, from our DFT code's perturbation theory with r²SCAN. That functional gives this crystal a direct gap of only 0.50 eV, so the permittivity is a rough one, from a coarse k-mesh that avoids the points of high symmetry.", "This method can miss carriers that trap themselves on low-spin Co in its oxides, so it may miss one on Rh here, and a shallow level may in truth be deep.", "Only its likeliest places were calculated, so a lower one may have been missed. Only the nearest neighbours are listed, so longer bonds may be left out.", "A shallow level's depth isn't the hybrid's own, since the model takes its mass and permittivity from the study in r²SCAN."], "caution": "Some of these results are doubtful; see the notes after them.", "structure": {"cell": {"a": 6.384, "b": 6.352, "c": 6.433, "beta": 114.83}, "sites": [["Rh", "4e", 0.2152, 0.008, 0.2062], ["Sb", "4e", 0.3445, 0.6285, 0.134], ["As", "4e", 0.1524, 0.1368, 0.8252]], "relaxed_in": "r²SCAN", "starting_structure": "a calculated one from the Materials Project"}, "values": {"host_band_gap_eV": 0.37, "stable_charges": [1, 0], "transition_levels": [{"charges": "+1/0", "above_valence_band_eV": 0.37, "below_conduction_band_eV": 0.0, "kind": "shallow donor"}]}, "ground_state": {"method": "r²SCAN", "program": "our DFT code", "energy_above_hull_meV_per_atom": 0, "magnetic_order": "none"}, "notes_on_the_results": {"notes": ["Those differ slightly, which adds to the error of any difference between the runs, and can by itself fail a check.", "VASP then ran DD-RSH-CAM on two of the defect's structures and on the perfect cell, with the atoms held. Those are the states that were stable in r²SCAN or might become so, and the hybrid hasn't tested any other charge. The valence-band top is the perfect cell's highest level, moved by r²SCAN's step from its k-point to the true top, and the gap of 0.4 eV is DD-RSH-CAM's by our DFT code. These values leave out spin–orbit coupling, which narrows the ground state's gap by 0.03 eV. DD-RSH-CAM's share of exact exchange falls from 100% at short range to 4% at long range, which is the inverse of the crystal's electronic permittivity, and is half way between at 0.4 Å. Where a band edge is made of d levels whose shell isn't full, DD-RSH-CAM's gap can be far too wide: by 1 to 3 eV in the monoxides from MnO to NiO (Liu et al., 2020, J. Phys.: Condens. Matter 32, 015502). In our tests it is 0.7 eV too wide in TiO₂, whose shell is empty, and in LiCoO₂, whose cobalt has no moment, it is 6.5 eV where HSE06 gives 4.2.", "As the Fermi level rises through the gap, the defect's charge goes from +1 to 0. (+1/0) is shallow: no deeper state of its electron was found, and a hydrogen-like model with a calculated band mass of 0.66 free-electron masses binds it by under 0.01 eV. No negative state was found to be stable in the gap.", "Counting from the valence-band top, the study from r²SCAN's energies, in HSE06's gap of 0.6 eV, has (+1/0) shallow, under 0.01 eV from the conduction-band bottom by a hydrogen-like model.", "At a charge of +1, it has 1 Rh at 1.60 Å.", "In DD-RSH-CAM some of the charge is in a band at a charge of 0, so that state is left out.", "These further numbers aren't settled. A state at a charge of 0 isn't counted, since some of the charge is in a band. If it is counted, then by DD-RSH-CAM's own states, at +1 and 0, (+1/0) lies 0.06 eV inside the conduction band. The energy of so spread an electron depends on the cell. At its one k-point, the perfect crystal's lowest empty level lies 0.25 eV above the conduction-band bottom, and the electron gains up to 0.07 eV by exchange with itself.", "The remaining notes are on the crystal's structure and ground state.", "In r²SCAN, a gap as narrow as this crystal's is often half the real one, or less."]}, "run_times": {"this_property": ["Our DFT code, r²SCAN DFPT permittivity and Born charges with their ground state (12 atoms, 180 k-points, 810-point k-mesh for the density and further k-points of its own for the field's response): 2.5 min on 16 vCPUs (AMD EPYC).", "Our DFT code, RPA@r²SCAN dielectric matrix at one q-point with its ground state (12 atoms, 4 k-points, 988 empty bands, 150 eV screening cutoff): 38 s on 16 vCPUs (AMD EPYC).", "Our DFT code, DD-RSH-CAM single point (12 atoms, 72 k-points): 3.0 min on 16 vCPUs (AMD EPYC).", "Our DFT code, DD-RSH-CAM's screened stand-in single point with band energies (12 atoms, 72 k-points, bands at 8 k-points): 5.2 min on 16 vCPUs (AMD EPYC).", "Our DFT code, r²SCAN single point (12 atoms, 40 k-points): 6 s on 4 vCPUs (AMD EPYC 9R45).", "Our DFT code, HSE06 single point with band energies (12 atoms, 72 k-points, bands at 8 k-points): 3.7 min on 16 vCPUs (AMD EPYC).", "Our DFT code, r²SCAN single point with band energies (12 atoms, 90 k-points, bands at 4 k-points): 15 s on 4 vCPUs (AMD EPYC).", "Our DFT code, r²SCAN DFPT permittivity and Born charges with their ground state (12 atoms, 36 k-points): 2.7 min on 16 vCPUs (AMD EPYC).", "Our DFT code, r²SCAN DFPT Γ-point phonons with their ground state (12 atoms, 36 k-points): 12 min on 16 vCPUs (AMD EPYC).", "pydefect, finite-size charge corrections, 15 runs: 2 to 3 s each on 4 vCPUs, summing to 31 s.", "Its runs, timed or not, include those on the perfect crystal, and the semilocal search for the defect's structures."]}}